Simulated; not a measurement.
{"formula": "TbMnO3", "space_group": "Pnma", "property": "the electronic and static permittivities, Born charges and optical vibrations at Γ", "method": {"name": "the dielectric response, starting from the crystal as relaxed in r²SCAN+U (U = 1.7 eV on Mn)", "program": "our DFT code", "run_in": "r²SCAN+U, with HSE06's ε∞", "as_run": ["Our DFT code calculated the vibrations at Γ and the Born charges in r²SCAN+U, from the forces and the Berry phases with atoms moved, for the relaxed crystal, in its magnetic order. Perturbation theory here doesn't take that functional with spin, so the electronic permittivity is HSE06's, on the same structure. In our tests HSE06's electronic permittivity was 5% below the measured one in MnO, and 7 to 25% below PBEsol+U's in four oxides."], "by_quantity": ["birefringence: HSE06, on the structure from r²SCAN+U, of the electrons alone, at long wavelengths; in size", "electronic permittivity: HSE06, on the structure from r²SCAN+U", "refractive index: HSE06, on the structure from r²SCAN+U, of the electrons alone, at long wavelengths"], "in_general": "Perturbation theory gives the electronic permittivity and, except in most magnets, the Born charges. Where it can't take the ground state's functional, another stands in. Harmonic vibrations give the ions' part. Against measurements, r²SCAN's electronic permittivity was typically 5% off (HSE06's 2%), at worst 31% high or 66% low, and the top frequency 3%. Across 120 crystals, r²SCAN's static permittivity was typically 4% off below 20, and 21% above. Our DFT code gives the electrons' response and force constants. A repeat uses VASP. Our own scripts take slopes where runs give only forces or Berry phases, impose symmetry and sum rules, find the modes, and apply Gonze and Lee's formulas.", "caveats": ["Our PAW files hold the 4f electrons of Tb in the core, as those of a trivalent ion, so its 4f moments and levels are left out unless a method treats that shell by name."]}, "notes": ["Our DFT code calculated the vibrations at Γ and the Born charges in r²SCAN+U, from the forces and the Berry phases with atoms moved, for the relaxed crystal, in its magnetic order. Perturbation theory here doesn't take that functional with spin, so the electronic permittivity is HSE06's, on the same structure. In our tests HSE06's electronic permittivity was 5% below the measured one in MnO, and 7 to 25% below PBEsol+U's in four oxides."], "values": {"electronic_permittivity": "4.96 (in HSE06, on the structure from r²SCAN+U)", "static_permittivity": 16.9, "refractive_index": "2.227 (in HSE06, on the structure from r²SCAN+U)", "birefringence": "0.085 (in HSE06, on the structure from r²SCAN+U)", "lowest_optical_vibration_at_Γ_in_cm⁻¹": "85 (in r²SCAN+U)", "highest_vibration_at_Γ_without_the_longitudinal_shift_in_cm⁻¹": "625 (in r²SCAN+U)", "highest_vibration_at_Γ_with_the_longitudinal_shift_in_cm⁻¹": 703}, "structure": {"cell": {"a": 5.845, "b": 7.403, "c": 5.287}, "sites": [["Tb", "4c", 0.0832, 0.25, 0.4818], ["Mn", "4a", 0, 0, 0], ["O", "4c", 0.4632, 0.25, 0.6119], ["O", "8d", 0.1741, 0.5534, 0.7029]], "relaxed_in": "r²SCAN+U (U = 1.7 eV on Mn)", "starting_structure": "a measured one from the Crystallography Open Database"}, "notes_on_the_results": {"notes": ["Electronic permittivity ε∞, with the ions held: 4.81 along a, 4.89 along b and 5.19 along c, with a mean of 4.96. Well below the gap and above the vibrations, the mean gives a refractive index of 2.227, and the birefringence is 0.085.", "Born charges in e, as means over directions: Tb +3.86 (principal values +3.61, +3.70 and +4.27), Mn +3.31 (principal values +2.71, +3.54 and +3.69), O1 −2.35 (principal values −3.13, −2.10 and −1.81), O2 −2.41 (principal values −3.08, −2.21 and −1.95).", "Static permittivity, with the ions free and the cell held: 14.9 along a, 16.1 along b and 19.7 along c, with a mean of 16.9. Of the 11.9 that the ions add to the mean, 1.76 comes from the vibration at 258 cm⁻¹ (kinetic energy 48% O and 47% Mn), 1.74 from that at 182 cm⁻¹ (36% Tb, 34% Mn and 30% O) and 1.48 from that at 166 cm⁻¹ (39% Mn, 35% Tb and 26% O). The polar vibrations' mean frequency, weighted by what each adds and taken over inverse squares, is 242 cm⁻¹.", "Optical vibrations at Γ, without the longitudinal shift, run from 85 to 625 cm⁻¹, and number 57. The lowest one's kinetic energy is 85% Tb and 12% Mn, and the highest one's 98% O. With the field that a long polar wave brings, the highest frequency in any direction is 703 cm⁻¹, and that vibration's kinetic energy is 79% O and 20% Mn.", "For comparison, the crystal was relaxed again and calculated wholly in PBEsol, with a U of 3.9 eV on Mn. Its volume there is 0.7% smaller. That gives a mean electronic permittivity of 6.50 and a static one of 18.5, with the lowest vibration at 84 cm⁻¹."]}, "run_times": {"this_calculation": ["Our DFT code, r²SCAN+U finite-difference Γ-point phonons with their ground state (20 atoms, 160 k-points, spin-polarised): 7.6 min on 16 vCPUs (AMD EPYC).", "Our DFT code, r²SCAN+U single point with Berry-phase polarisation, 18 runs (20 atoms, 245 k-points, spin-polarised): 51 s to 7.5 min each on 16 vCPUs, summing to 52 min.", "Our DFT code, HSE06 single point (20 atoms, 36 k-points, spin-polarised): 1.9 min on 16 vCPUs (AMD EPYC).", "Our DFT code, HSE06 DFPT permittivity and Born charges with their ground state (20 atoms, 36 k-points, 144-point k-mesh for the field's response in a reduced basis, 12-point k-mesh for the exact exchange in that response, spin-polarised): 2.5 h on 32 vCPUs (Intel Xeon).", "Our DFT code, PBEsol+U single point, 5 runs (20 atoms, spin-polarised): from 11 s (24 k-points, light settings) to 52 s (54 k-points) on 4 vCPUs, summing to 2.6 min.", "Our DFT code, PBEsol+U single point (20 atoms, 192 k-points, spin-polarised): 50 s on 16 vCPUs (Intel Xeon).", "Our DFT code, PBEsol+U search for the lowest filling of the orbitals, 2 runs (20 atoms, 18 k-points, spin-polarised, light settings): 9 to 14 s each on 4 vCPUs (AMD EPYC).", "Our DFT code, PBEsol+U relaxation (20 atoms, 90 k-points, spin-polarised, 5 steps): 29 s on 16 vCPUs (AMD EPYC).", "Our DFT code, PBEsol+U single point with band energies, 3 runs (20 atoms, 160 k-points, spin-polarised): from 11 s (bands at 15 k-points) to 40 s (bands at 127 k-points) on 16 vCPUs, summing to 79 s.", "Our DFT code, PBEsol+U DFPT Γ-point phonons, permittivity and Born charges with their ground state (20 atoms, 160 k-points, 640-point k-mesh for the field's response in a reduced basis, spin-polarised): 20 min on 16 vCPUs (AMD EPYC).", "Together these used 102 vCPU-hours."]}}